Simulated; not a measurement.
{"formula": "Gd2O3", "space_group": "R-3c", "property": "a calculation that gave no result", "of": {"calculation": "magnetocrystalline anisotropy", "settings": {"functional": "r2SCAN", "self-consistent": true}}, "method": {"name": "magnetocrystalline anisotropy, for the crystal as relaxed in r²SCAN", "program": "dft"}, "notes": ["The remaining notes are on the crystal's structure and ground state.", "The gap in r²SCAN is typically 20 to 30% too narrow, by our tests.", "r²SCAN can choose the wrong magnetic order, or give one to a crystal that really has none."], "caution": "The crystal's structure or ground state is in some doubt; see the notes after the results.", "structure": {"cell": {"a": 5.899, "c": 15.235}, "sites": [["Gd", "12c", 0, 0, 0.1406], ["O", "18e", 0.2907, 0, 0.25]], "relaxed_in": "r²SCAN", "starting_structure": "a calculated one from the Alexandria database"}, "ground_state": {"method": "r²SCAN", "program": "dft", "energy_above_hull_meV_per_atom": 49, "magnetic_order": "antiferromagnetic"}, "notes_on_the_results": {"notes": ["The anisotropy is not settled, since the spins' response to spin–orbit coupling comes out unstable. An unstable response may be the method's fault, or the calculated collinear order may be no minimum.", "The remaining notes are on the crystal's structure and ground state.", "The crystal lies 49 meV per atom above another structure of this formula, a measured one (COD 4004084) in space group Ia-3."]}, "run_times": {"this_calculation": ["r²SCAN single point with force-theorem magnetic anisotropy, stopped by an error, 3 runs (10 atoms, 4×4×4 k-mesh, spin-polarised): 26 to 36 s each on 16 vCPUs (AMD EPYC), summing to 89 s."]}}